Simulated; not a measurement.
{"formula": "La4Sb3", "space_group": "I-43d", "property": "electric field gradients and quadrupole couplings", "method": {"name": "r²SCAN+rVV10", "program": "dft", "known_error": "In our tests on 74 crystals, 83 quadrupole couplings of various elements lay typically 10% from the measured ones, and within 25% four times in five, though small ones can be far off."}, "notes": ["The gradients are for atoms at rest. Vzz is the tensor's principal value of largest size. A coupling is the size of eQVzz/h, for the isotope's tabulated quadrupole moment Q (Stone, IAEA, INDC(NDS)-0833, 2021).", "Spin–orbit coupling is left out, which can move the gradients at and beside Sb. In our tests it moved some heavy elements' by next to nothing, and Bi's in Bi₂Se₃ by over half."], "caution": "Some of these results are doubtful; see the notes after them.", "structure": {"cell": {"a": 9.675}, "sites": [["La", "16c", 0.0708, 0.0708, 0.0708], ["Sb", "12a", 0.375, 0, 0.25]], "relaxed_in": "r²SCAN+rVV10", "starting_structure": "a measured one from the Crystallography Open Database"}, "values": {"sites": {"La": {"Vzz_1e21_V_per_m2": -5.43, "asymmetry": 0.0, "isotope": "139La", "quadrupole_coupling_size_MHz": 27.1, "highest_NQR_line_MHz": 5.8}, "Sb": {"Vzz_1e21_V_per_m2": 6.67, "asymmetry": 0.0, "Vzz_axis": "along ⟨100⟩", "isotope": "121Sb", "quadrupole_coupling_size_MHz": 87.6, "highest_NQR_line_MHz": 26.3}}}, "ground_state": {"method": "r²SCAN+rVV10", "program": "dft", "energy_above_hull_meV_per_atom": 0, "magnetic_order": "none"}, "notes_on_the_results": {"notes": ["Among the atoms of Sb, Vzz lies along 3 different directions.", "By Löwdin's projections, Sb's p orbital along the axis of Vzz holds 1.26 electrons, and the two across it 1.26 each on average. These counts move charge from anions to cations, so they compare only between sites with like neighbours, and to about 0.03 electron. In our tests an imbalance of under 0.2 electron followed the gradient poorly.", "At La, a coarser mesh of k-points may change the gradient by up to a quarter, or by 0.04 × 10²¹ V/m² where it is small."]}, "run_times": {"this_property": ["r²SCAN+rVV10 single point with electric field gradients (14 atoms, 8×8×8 k-mesh): 21 s on 16 vCPUs (Intel Xeon).", "r²SCAN+rVV10 single point with electric field gradients (14 atoms, 6×6×6 k-mesh): 23 s on 4 vCPUs (AMD EPYC).", "r²SCAN+rVV10 single point (14 atoms, 6×6×6 k-mesh): 42 s on 4 vCPUs (Intel Xeon).", "Together these used 9.9 vCPU-minutes."]}}